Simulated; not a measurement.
{"material": "amorphous Zr₆₉Ba₁₆Nb₁₅ oxide", "family": "optical oxide films and glasses", "design": {"base": "Zr", "second": "Nb", "second_percent": 15, "third": "Ba", "third_percent": 16, "fourth": null, "fourth_percent": 0}, "nominal_atomic_percent": {"Ba": 5.49, "Nb": 5.15, "O": 65.69, "Zr": 23.67}, "method": "One cell of this glass, which learned potentials quenched from the melt and DFT then relaxed. One cell's values scatter about the glass's. Springs kept the hot anions from pairing. So fast a quench leaves more disorder than a real glass has, and the composition may really crystallise or unmix. VASP then calculated the cells in r²SCAN+rVV10 at one k-point, without spin. A cell counts as relaxed if no force is over 0.15 eV/Å. A learned potential proposes how the ions follow a strain or a field, and directions in which it slides are pinned. That can leave one cell's modulus a fifth too high. The moduli are Voigt's averages, an upper bound. Neighbours are counted within 1.32 times the cation's usual distance to its three nearest anions, and their means are over the cations. The mean bond length averages each kind of bond's median. The formation energy is from the elements' crystals and molecules, whose runs had their own cutoff and k-meshes, with no correction. The electrons' responses are plain r²SCAN's. The spectrum is of independent electrons on a finer mesh, with the empty bands raised by HSE06's shift. Tauc's line is fitted where α is 30,000 to 200,000 per cm, and no gap is given where it ends well below the cells' lowest transitions. The index is at 633 nm, from ε∞ in a finite field, with that spectrum's dispersion.", "check_against_measurements": {"summary": "Against measurements on dense films and bulk glasses of oxides and oxynitrides, this method's mean error, and its root-mean-square error in a change, were: density 1% low and 5% (45 cases); Young's modulus 18% low and 21% (29 cases); index 1% high and 3% (34 cases); dielectric constant κ 3% low and 37% (76 cases); Tauc gap 13% low and 23% (31 cases, and 1 with no value). Over amorphous materials of all sorts, they were 1% high and 2% for 50 bond lengths, and 1% high and 13% for 53 coordination numbers. No formation energy or thermal conductivity was compared.", "properties": {"density": {"bar": "met", "least_change_taken_as_resolved": "12%"}, "Young's modulus": {"bar": "missed, with an error in a change of 21% (23% among films), against a bar of 11% and 64% for predicting no change", "least_change_taken_as_resolved": "26%"}, "refractive index": {"bar": "missed, with an error in a change of 4.1% among films, against a bar of 3.5% and 19% for predicting no change", "least_change_taken_as_resolved": "7%"}, "dielectric constant κ": {"bar": "missed, with an error in a change of 37% (45% among films), against a bar of 15% and 90% for predicting no change", "least_change_taken_as_resolved": "57%"}, "Tauc gap": {"bar": "missed, with an error in a change of 23%, against a bar of 9% and 39% for predicting no change", "least_change_taken_as_resolved": "26%"}, "mean bond length": {"bar": "missed, with an error in a change of 2.7% among films, against a bar of 2% and 22% for predicting no change", "least_change_taken_as_resolved": "4%"}, "mean coordination number": {"bar": "missed, with an error in a change of 13% (15% among films), against a bar of 10% and 69% for predicting no change", "least_change_taken_as_resolved": "17%"}}}, "known_limit": "In the comparison with measurements, five of nine films with much La or Zr had a calculated κ of 1.6 to 1.8 times the measured one, though two of LaLuO₃ had a third too little. So a rise in κ that comes from adding either may not be real.", "atoms_in_the_cell": {"Ba": 5, "Nb": 6, "O": 68, "Zr": 24}, "density_g_per_cm3": 5.35, "youngs_modulus_gpa": 103.232, "mean_coordination": 6.686, "mean_bond_length_angstrom": 2.235, "formation_energy_ev_per_atom": -3.472, "static_dielectric_constant": 21.073, "refractive_index": 2.134, "tauc_gap_ev": 4.56, "bulk_modulus_gpa": 91.892, "shear_modulus_gpa": 39.319, "electronic_dielectric_constant": 4.388, "hse06_gap_between_levels_at_gamma_ev": 4.435, "failures": [], "structure_from_the_learned_potential": {"cubic_cell_side_angstrom": 11.196, "positions_angstrom": {"Ba": [[6.69, 8.467, 6.587], [6.515, 1.897, 8.606], [4.18, 3.353, 2.741], [0.494, 4.253, 2.169], [8.95, 3.708, 5.744]], "Nb": [[5.346, 3.99, 6.137], [2.442, 4.365, 8.772], [8.319, 10.77, 3.805], [5.311, 9.671, 3.433], [8.52, 10.425, 9.151], [9.515, 1.229, 0.681]], "O": [[4.978, 0.451, 7.308], [9.034, 0.978, 4.729], [10.142, 6.558, 9.067], [2.758, 1.485, 1.482], [4.596, 8.63, 8.798], [1.856, 3.2, 7.497], [4.511, 0.267, 10.409], [6.838, 4.583, 7.272], [4.712, 6.702, 6.456], [4.451, 8.15, 0.187], [2.489, 7.639, 5.41], [2.085, 7.284, 0.719], [4.514, 10.245, 1.703], [10.938, 1.615, 1.848], [8.791, 0.662, 7.518], [7.121, 10.398, 11.146], [4.442, 4.121, 7.877], [6.167, 7.961, 3.971], [2.764, 4.717, 1.126], [1.806, 2.3, 3.652], [6.722, 10.195, 8.69], [8.545, 8.707, 9.986], [0.377, 3.971, 5.251], [0.943, 4.904, 9.805], [7.105, 7.693, 0.793], [3.704, 6.013, 9.393], [1.951, 9.903, 3.181], [0.018, 1.427, 6.837], [2.852, 9.403, 7.21], [2.777, 5.279, 4.239], [3.858, 2.811, 5.473], [7.481, 4.672, 2.104], [10.624, 10.568, 8.554], [10.806, 8.543, 0.322], [2.169, 11.027, 9.28], [9.42, 3.16, 0.201], [8.315, 6.124, 4.368], [1.901, 5.923, 7.384], [9.781, 10.675, 10.96], [6.602, 7.084, 9.017], [3.07, 3.007, 9.947], [0.328, 9.319, 6.309], [5.03, 6.102, 2.317], [2.789, 0.535, 5.765], [5.557, 5.016, 4.616], [0.36, 1.318, 10.358], [9.384, 10.734, 2.151], [9.267, 9.469, 4.769], [8.678, 1.217, 9.884], [6.678, 10.594, 4.867], [7.688, 4.393, 9.852], [7.825, 1.573, 1.464], [10.335, 5.703, 0.394], [0.196, 6.484, 3.687], [6.345, 2.402, 5.847], [0.523, 0.2, 4.696], [9.948, 3.52, 8.312], [0.961, 8.32, 9.193], [1.696, 10.523, 0.667], [6.969, 10.174, 2.418], [3.867, 8.27, 3.083], [4.285, 9.985, 4.982], [10.536, 6.785, 6.199], [5.666, 2.349, 0.496], [5.219, 0.827, 3.278], [8.898, 7.861, 2.515], [5.596, 4.931, 11.028], [8.996, 9.205, 7.419]], "Zr": [[3.977, 6.041, 0.503], [9.776, 7.385, 4.279], [7.084, 6.582, 2.598], [6.163, 8.581, 10.316], [1.302, 0.62, 2.692], [0.47, 6.889, 10.744], [3.969, 10.501, 8.539], [1.574, 2.207, 5.648], [2.068, 9.844, 5.292], [2.891, 9.002, 1.46], [10.206, 10.926, 6.228], [4.172, 6.672, 4.35], [0.504, 10.113, 10.242], [2.642, 1.259, 10.757], [10.607, 8.057, 7.756], [3.257, 7.446, 7.577], [1.174, 5.806, 5.391], [9.696, 4.763, 9.87], [5.887, 0.445, 1.075], [8.796, 9.063, 0.878], [10.434, 1.653, 8.684], [7.26, 3.584, 0.544], [4.838, 0.904, 5.33], [5.868, 5.308, 9.029]]}}, "structure_relaxed_by_dft": {"cubic_cell_side_angstrom": 11.196, "positions_angstrom": {"Ba": [[6.682, 8.475, 6.582], [6.583, 1.916, 8.523], [4.161, 3.354, 2.747], [0.468, 4.253, 2.206], [8.942, 3.727, 5.722]], "Nb": [[5.325, 3.988, 6.127], [2.452, 4.378, 8.804], [8.305, 10.813, 3.797], [5.304, 9.66, 3.425], [8.515, 10.427, 9.159], [9.51, 1.225, 0.68]], "O": [[4.957, 0.501, 7.308], [9.029, 1.024, 4.708], [10.138, 6.539, 9.066], [2.739, 1.489, 1.498], [4.585, 8.631, 8.828], [1.862, 3.232, 7.498], [4.523, 0.259, 10.434], [6.836, 4.563, 7.263], [4.698, 6.708, 6.482], [4.485, 8.135, 0.21], [2.482, 7.647, 5.418], [2.108, 7.288, 0.683], [4.501, 10.236, 1.704], [10.928, 1.628, 1.834], [8.819, 0.679, 7.502], [7.156, 10.368, 11.135], [4.443, 4.125, 7.878], [6.169, 7.963, 3.972], [2.74, 4.733, 1.137], [1.755, 2.306, 3.66], [6.713, 10.212, 8.676], [8.611, 8.701, 9.942], [0.371, 3.985, 5.261], [0.928, 4.889, 9.815], [7.14, 7.677, 0.779], [3.69, 6.011, 9.401], [1.994, 9.91, 3.173], [0.078, 1.379, 6.828], [2.884, 9.439, 7.203], [2.779, 5.268, 4.283], [3.847, 2.817, 5.47], [7.485, 4.666, 2.101], [10.621, 10.54, 8.559], [10.823, 8.533, 0.317], [2.184, 10.997, 9.305], [9.41, 3.154, 0.193], [8.309, 6.133, 4.374], [1.89, 5.938, 7.411], [9.793, 10.674, 10.967], [6.618, 7.092, 9.014], [3.053, 3.001, 9.949], [0.321, 9.289, 6.313], [5.034, 6.096, 2.322], [2.78, 0.538, 5.697], [5.558, 5.033, 4.62], [0.376, 1.306, 10.352], [9.382, 10.729, 2.148], [9.231, 9.489, 4.754], [8.696, 1.209, 9.872], [6.67, 10.618, 4.873], [7.68, 4.377, 9.83], [7.814, 1.56, 1.454], [10.328, 5.709, 0.397], [0.193, 6.502, 3.713], [6.337, 2.408, 5.817], [0.48, 0.106, 4.654], [9.947, 3.504, 8.302], [0.98, 8.304, 9.182], [1.689, 10.527, 0.681], [6.955, 10.18, 2.423], [3.865, 8.256, 3.079], [4.302, 9.97, 4.99], [10.517, 6.793, 6.219], [5.634, 2.354, 0.534], [5.219, 0.819, 3.253], [8.909, 7.864, 2.53], [5.595, 4.927, 11.016], [8.976, 9.225, 7.394]], "Zr": [[3.981, 6.042, 0.506], [9.769, 7.412, 4.307], [7.097, 6.578, 2.606], [6.171, 8.568, 10.325], [1.271, 0.608, 2.71], [0.482, 6.875, 10.73], [3.995, 10.515, 8.556], [1.61, 2.246, 5.671], [2.057, 9.829, 5.29], [2.887, 9.002, 1.465], [10.209, 10.905, 6.201], [4.169, 6.67, 4.361], [0.512, 10.11, 10.249], [2.632, 1.249, 10.778], [10.576, 8.069, 7.789], [3.237, 7.475, 7.605], [1.16, 5.824, 5.421], [9.701, 4.748, 9.876], [5.876, 0.437, 1.066], [8.828, 9.045, 0.878], [10.456, 1.642, 8.655], [7.237, 3.582, 0.537], [4.841, 0.886, 5.32], [5.883, 5.308, 9.009]]}}, "run_times": ["melt and quench on the learned potential PET-MAD-S 1.6 (with VASP's single points, to correct its pressure), 6 runs (98 to 103 atoms): 6,370 to 7,960 s each on 4 vCPUs (AMD EPYC).", "r²SCAN+rVV10 relaxation in VASP, 6 runs (98 to 103 atoms): 402 to 1,236 s each on 16 vCPUs (AMD EPYC, Intel Xeon).", "r²SCAN response to a field in VASP, 4 runs (98 to 103 atoms): 1,651 to 3,218 s each on 16 vCPUs (AMD EPYC, Intel Xeon).", "r²SCAN+rVV10 force constants in VASP, 4 runs (98 to 103 atoms): 615 to 992 s each on 16 vCPUs (AMD EPYC, Intel Xeon).", "r²SCAN+rVV10 elastic constants in VASP, 6 runs (98 to 103 atoms): 1,011 to 2,047 s each on 16 vCPUs (AMD EPYC, Intel Xeon).", "HSE06 levels in VASP, 4 runs (98 to 103 atoms): 316 to 839 s each on 16 vCPUs (AMD EPYC, Intel Xeon).", "r²SCAN optical spectrum in VASP, 4 runs (98 to 103 atoms): 1,196 to 1,811 s each on 16 vCPUs (AMD EPYC, Intel Xeon)."]}